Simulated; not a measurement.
{"material": "amorphous Si₂N₂O", "defect": "Mo in place of Si", "method": "These results are calculated by density functional theory, in the hybrid HSE06 unless a key names another functional. The film is modelled by 6 periodic cells, with no surface, which were chosen from 32 for a low energy, a wide gap and few dangling bonds. First the learned potential PET-MAD-S 1.6 quenched 1 from the melt at about 60 K/ps, with springs to keep hot anions from pairing; learned NEP potentials quenched 5 from the melt at about 4 K/ps and a chosen density, with springs against gas molecules, and the learned PET-MAD-S 1.6 annealed those. r²SCAN then aged each by keeping whichever of over 100 local disturbances lowered it, and r²SCAN+rVV10 relaxed it to zero stress. Plain r²SCAN then relaxed its atoms once more. Each site is a random Si atom of a cell. The film only relaxes about the defect, and isn't melted or annealed with it, so an impurity that was there during growth may be bonded otherwise. Our plane-wave PAW DFT code relaxed each charge at fixed volume and spin, first in r²SCAN (500 eV) from distorted starts and from the neighbouring charges' structures, and then in HSE06 (450 eV) from the best of those, at the k-point (¼, ¼, ¼), with Γ too for the band edges. Spin–orbit coupling and zero-point motion are left out. Charged cells have Kumagai and Oba's correction, and vertical levels that of Gake et al., both in our own code, with the film's dielectric constants from perturbation theory in r²SCAN, at Γ in one to three of its cells.", "known_error": "In our tests, mostly on vacancies, H and main-group guests in oxides and nitrides, a site's thermodynamic level in HSE06 moved by 0.05 eV in VASP at the same structures (root mean square), by 0.2 in a cell four times as large, and by 0.2 with 60% more starts, which moved a mean of six sites by 0.1. Most hardly moved, and a few by 1 eV or more. Those starts moved HSE06's vertical levels by 0.4 eV, and formation energies in both HSE06 and r²SCAN by 0.2, apart from two sites in Si₃N₄. Where we compared them, HSE06's gaps of such cells lay from about 1.5 eV under measured ones (SiO₂ and AlN) to about 1 over (Nb₂O₅), so whether a level near an edge is in a real film's gap isn't settled.", "check_against_measurements": "We found no measured level of an identified defect in an amorphous nitride. In HSE06, eleven vertical levels in amorphous oxides were 0.9 eV from measured absorption, photoemission and detrapping energies (root mean square), which misses our bar of 0.6, though an absorption also has the attraction that these leave out. The error in a change was 1.2 eV, against 2.1 for predicting none. HSE06's thermodynamic levels in two silicate glasses failed against redox potentials in melts: under 80% of pairs were in order, and changes were worse than predicting none. A melt compensates each charge and these cells don't, and the errors follow the defect's charge, by about 1 eV for each unit.", "definitions": "A level is the Fermi level at which two relaxed charges are equal in energy, whatever barrier lies between them. A vertical level keeps the atoms of its first charge, and has no attraction between electron and hole. Each method's edges are its own highest filled and lowest empty levels of the same cell with nothing added. They can be tail states, and they and the film's own traps can lie on the miscoordinated atoms that a fast quench leaves. U is the level at which a charge gains an electron less that at which it loses one. It is given only at sites where every carrier is on or beside the defect, and the spin on the Mo changes in both steps with no bond between anions made or broken, so its mean needn't be the difference of the mean levels. A carrier counts as spread if under about half of it lies in a sphere of 15 atoms' volume. So small a cell can't hold a shallow, hydrogen-like state. A state with no unpaired electron is spin-restricted. Each method has its own state of each charge, which is the lowest that it found, except that one with a spread carrier has to be 0.7 eV lower to count, and one with a carrier trapped elsewhere 0.5 eV. Charges that weren't tried can be lower, as the film itself can trap further carriers. A bond is any contact within 0.45 Å of the covalent radii's sum that no third atom bridges at over 80°. Formation energies have the Fermi level at the method's own valence edge, and exchange atoms with bcc Mo and Si. They leave out what the glass itself gained, where undoing the defect shows a gain. If the Mo held all the change, its formal valence would be the charge plus 4. An atom's spin or share is that in its Voronoi cell.", "charges_tried": ["+2", "+1", "0", "−1"], "site": "5 of 6", "place_angstrom": [2.82, 10.85, 5.51], "bonds_of_the_Si_that_was_there_in_r2scan": "O at 1.61, O at 1.64, O at 1.64, N at 1.68 Å", "the_host_cells_atoms_by_number_of_bonds_in_r2scan": {"N": {"2": 1, "3": 41, "4": 2}, "O": {"2": 22}, "Si": {"4": 43, "5": 1}}, "structure_before_relaxing_made_from_the_r2scan_host": {"lattice_angstrom": [[11.337, 0.254, -0.166], [0.25, 10.984, -0.148], [-0.163, -0.148, 10.613]], "positions_angstrom": {"N1": [8.77, 9.13, 2.86], "N2": [8.17, 6.69, 4.06], "N3": [2.21, 6.44, 2.21], "N4": [10.74, 3.15, 1.56], "N5": [10.92, 9.67, 0.27], "N6": [0.51, 2.91, 10.1], "N7": [9.17, 7.46, 9.51], "N8": [11.46, 5.09, 3.51], "N9": [9.17, 4.62, 10.14], "N10": [5.64, 9.97, 2.73], "N11": [2.77, 4.83, 10.33], "N12": [8.68, 7.69, 6.68], "N13": [3.48, 1.18, 2.65], "N14": [6.34, 8.63, 5.38], "N15": [10.79, 10.63, 2.88], "N16": [7.32, 0.22, 6.13], "N17": [9.13, 4.55, 5.44], "N18": [8.39, 0.29, 0.86], "N19": [7.36, 4.24, 8.06], "N20": [2.13, 9.41, 2.17], "N21": [6.39, 2.25, 1.66], "N22": [6.63, 4.73, 0.22], "N23": [3.69, 10.61, 0.24], "N24": [2.83, 3.4, 8.26], "N25": [6.66, 5.74, 5.85], "N26": [4.66, 9.15, 8.93], "N27": [-0.02, 8.02, 7.86], "N28": [7.24, 9.33, 8.19], "N29": [7.6, 2.59, 5.81], "N30": [10.2, 1.32, 5.37], "N31": [10.31, 1.21, 9.96], "N32": [4.44, 4.2, 2.03], "N33": [9.78, 2.94, 7.61], "N34": [3.45, 2.3, 0.21], "N35": [5.73, 0.41, 10.11], "N36": [-0.3, 5.66, 1.09], "N37": [4.19, 8.08, 0.94], "N38": [4.15, 10.43, 4.59], "N39": [1.0, 0.55, 1.45], "N40": [5.65, 1.64, 4.31], "N41": [7.08, 4.03, 3.27], "N42": [8.21, 1.09, 3.54], "N43": [3.41, 0.74, 8.56], "N44": [2.04, 3.66, 2.07], "O45": [8.64, 6.83, 1.38], "O46": [0.62, 1.98, 3.82], "O47": [2.84, 9.79, 6.75], "O48": [6.75, 6.8, 8.35], "O49": [4.02, 7.91, 3.65], "O50": [6.67, 9.06, 0.22], "O51": [5.06, 2.29, 6.97], "O52": [0.52, 1.46, 7.72], "O53": [2.27, 8.54, 9.3], "O54": [2.73, 1.44, 6.12], "O55": [5.36, 10.58, 6.89], "O56": [0.43, 7.13, 10.02], "O57": [11.25, 7.84, 2.88], "O58": [0.29, 3.57, 5.98], "O59": [11.05, 6.5, 5.73], "O60": [10.46, 8.98, 5.14], "O61": [1.41, 10.69, 4.75], "O62": [4.72, 5.31, 7.98], "O63": [9.66, 9.9, 8.8], "O64": [2.25, 6.2, 8.05], "O65": [7.69, 2.3, 9.94], "O66": [6.42, 7.59, 2.35], "Si67": [3.5, 2.73, 1.89], "Si68": [10.39, 7.86, 6.36], "Si69": [8.01, 7.57, 2.63], "Si70": [0.58, 3.35, 2.93], "Si71": [7.11, 1.43, 0.35], "Si72": [10.76, 5.04, 5.11], "Si73": [2.3, 3.22, 9.9], "Si74": [8.93, 10.81, 2.35], "Si75": [6.29, 5.47, 7.53], "Si76": [9.74, 10.73, 10.17], "Si77": [7.59, 3.95, 9.79], "Si78": [2.58, -0.01, 1.77], "Si79": [4.69, 0.44, 3.59], "Si80": [3.08, 7.94, 2.29], "Si81": [6.16, 4.05, 1.64], "Si82": [10.33, 8.99, 3.55], "Si83": [6.17, 1.63, 5.98], "Si84": [8.44, 3.68, 6.85], "Si85": [0.15, 1.75, 0.7], "Si86": [1.32, 7.36, 8.69], "Si87": [10.75, 4.36, 0.34], "Si88": [8.49, 1.17, 5.27], "Si89": [0.49, 6.15, 2.53], "Si90": [9.52, 6.41, 0.11], "Si91": [6.78, 9.85, 6.6], "Si92": [10.94, 2.48, 6.42], "Si93": [6.19, 9.74, 9.46], "Si94": [10.83, 2.22, 8.73], "Si95": [7.42, 7.27, 5.51], "Si96": [6.92, 2.29, 3.3], "Si97": [4.01, 0.77, 10.15], "Si98": [7.69, 5.04, 4.53], "Si99": [-0.05, 0.58, 4.32], "Si100": [3.54, 8.89, 10.19], "Si101": [3.5, 2.04, 7.45], "Si102": [8.02, 7.8, 8.29], "Si103": [5.09, 9.05, 4.19], "Si104": [0.59, 9.96, 1.65], "Si105": [10.56, 8.5, 9.36], "Si106": [3.0, 5.06, 1.48], "Si107": [4.04, 10.19, 7.76], "Si108": [3.27, 5.05, 8.63], "Si109": [5.71, 8.76, 1.49], "Mo110": [2.82, 10.85, 5.51]}}, "gap_in_hse06_ev": 4.71, "gap_in_r2scan_ev": 3.81, "levels": [{"charges": "+2/+1", "above_valence_edge_in_hse06_ev": -0.08, "below_conduction_edge_in_hse06_ev": 4.8, "above_valence_edge_in_r2scan_ev": -0.47, "notes_on_hse06": ["Here it lies below the valence edge, so charge +2 is at best metastable."]}, {"charges": "+1/0", "above_valence_edge_in_hse06_ev": 1.16, "below_conduction_edge_in_hse06_ev": 3.55, "above_valence_edge_in_r2scan_ev": 0.71}, {"charges": "0/−1", "above_valence_edge_in_hse06_ev": 3.33, "below_conduction_edge_in_hse06_ev": 1.38, "above_valence_edge_in_r2scan_ev": 2.75}], "vertical_levels": [{"from_charge": "+2", "to_charge": "+1", "above_valence_edge_in_hse06_ev": 1.01, "below_conduction_edge_in_hse06_ev": 3.7}, {"from_charge": "+1", "to_charge": "0", "above_valence_edge_in_hse06_ev": 2.15, "below_conduction_edge_in_hse06_ev": 2.56}, {"from_charge": "0", "to_charge": "+1", "above_valence_edge_in_hse06_ev": 0.12, "below_conduction_edge_in_hse06_ev": 4.59}, {"from_charge": "0", "to_charge": "−1", "above_valence_edge_in_hse06_ev": 4.62, "below_conduction_edge_in_hse06_ev": 0.09}, {"from_charge": "−1", "to_charge": "0", "above_valence_edge_in_hse06_ev": 1.93, "below_conduction_edge_in_hse06_ev": 2.78}], "u_by_charge_in_hse06_ev": {"+1": 1.25, "0": 2.17}, "states_in_hse06": [{"charge": "+2", "unpaired_electrons": 0, "formation_energy_in_r2scan_ev": 5.0, "correction_included_in_hse06_ev": 1.4, "bonds_of_the_added_Mo": "N at 1.74, O at 1.78, O at 1.78, O at 1.79 Å", "other_minima": [{"uncorrected_energy_over_this_in_hse06_ev": -0.05, "unpaired_electrons": 2, "carriers": "some trapped elsewhere in the film"}], "unpaired_electrons_tried_in_either_method": [0, 2], "starts": {"HSE06": 2, "r²SCAN": 15}, "largest_force_ev_per_angstrom": 0.017, "relaxed_positions_of_atoms_that_moved_over_0.15_angstrom": {"O45": [8.47, 6.85, 1.33], "O47": [2.86, 9.64, 6.84], "O54": [2.85, 1.58, 6.1], "O61": [1.33, 10.67, 4.62], "O66": [6.36, 7.74, 2.56], "Si99": [-0.16, 0.64, 4.22], "Si101": [3.6, 2.09, 7.56], "Si103": [5.32, 8.89, 4.02]}}, {"charge": "+1", "unpaired_electrons": 1, "carriers": "on or beside the defect", "lowest_of_the_charges_tried_at_fermi_levels": "below 1.16 eV", "formation_energy_in_r2scan_ev": 4.53, "correction_included_in_hse06_ev": 0.44, "bonds_of_the_added_Mo": "O at 1.80, O at 1.81, N at 1.83, O at 1.85 Å", "atoms_with_most_spin": [{"atom": "Mo110", "spin": 0.75}], "unpaired_electrons_tried_in_either_method": [1], "starts": {"HSE06": 1, "r²SCAN": 9}, "largest_force_ev_per_angstrom": 0.027, "relaxed_positions_of_atoms_that_moved_over_0.15_angstrom": {"O54": [2.84, 1.7, 6.16], "O61": [1.24, 10.57, 4.54], "Si99": [-0.18, 0.61, 4.19], "Si101": [3.63, 2.13, 7.56], "Mo110": [2.69, 10.98, 5.53]}}, {"charge": "0", "unpaired_electrons": 2, "carriers": "on or beside the defect", "lowest_of_the_charges_tried_at_fermi_levels": "above 1.16 eV and below 3.33 eV", "formation_energy_in_r2scan_ev": 5.23, "bonds_of_the_added_Mo": "O at 1.87, O at 1.87, N at 1.88, O at 1.94 Å", "atoms_with_most_spin": [{"atom": "Mo110", "spin": 1.51}, {"atom": "O47", "spin": 0.12, "from_the_added_atom_angstrom": 1.9, "bonds": "Si at 1.60, Mo at 1.94 Å"}], "unpaired_electrons_tried_in_either_method": [0, 2], "starts": {"HSE06": 2, "r²SCAN": 12}, "largest_force_ev_per_angstrom": 0.014, "relaxed_positions_of_atoms_that_moved_over_0.15_angstrom": {"O47": [2.89, 9.64, 6.77], "O54": [2.81, 1.84, 6.11], "O61": [1.1, 10.51, 4.73], "Mo110": [2.74, 11.05, 5.45]}}, {"charge": "−1", "unpaired_electrons": 3, "carriers": "on or beside the defect", "lowest_of_the_charges_tried_at_fermi_levels": "above 3.33 eV", "formation_energy_in_r2scan_ev": 7.98, "correction_included_in_hse06_ev": 0.12, "bonds_of_the_added_Mo": "O at 1.96, O at 1.98, N at 2.00, O at 2.02 Å", "atoms_with_most_spin": [{"atom": "Mo110", "spin": 2.26}, {"atom": "O61", "spin": 0.16, "from_the_added_atom_angstrom": 2.0, "bonds": "Si at 1.58, Mo at 1.98 Å"}, {"atom": "O47", "spin": 0.14, "from_the_added_atom_angstrom": 2.0, "bonds": "Si at 1.59, Mo at 2.02 Å"}, {"atom": "O54", "spin": 0.11, "from_the_added_atom_angstrom": 2.0, "bonds": "Si at 1.59, Mo at 1.96 Å"}], "other_minima": [{"uncorrected_energy_over_this_in_hse06_ev": 0.13, "unpaired_electrons": 1}], "unpaired_electrons_tried_in_either_method": [1, 3], "starts": {"HSE06": 3, "r²SCAN": 15}, "largest_force_ev_per_angstrom": 0.03, "relaxed_positions_of_atoms_that_moved_over_0.15_angstrom": {"N24": [2.93, 3.46, 8.35], "O47": [2.84, 9.51, 6.85], "O51": [5.26, 2.3, 7.15], "O54": [2.99, 2.03, 6.03], "O61": [1.13, 10.37, 4.65], "Si101": [3.64, 2.18, 7.48], "Mo110": [2.59, 11.17, 5.73]}}]}